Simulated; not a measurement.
{"formula": "TlRhF5", "space_group": "C2/c", "property": "band gap", "method": {"name": "HSE06, without phonons or spin–orbit coupling", "program": "dft", "known_error": "In our one test on a magnet of a 4d or 5d metal HSE06's gap was about 2 eV wider than the measured one, and in 44 magnetic insulators of 3d metals it missed by 0.7 eV on average."}, "notes": ["Whether the gap is direct is judged in the zone of the magnetic cell, which is twice as large as the crystal's primitive cell and folds its bands.", "Spin–orbit coupling, which is left out, may narrow this gap.", "In our tests on 202 insulators with thallium, it took 0.15 eV off the gap in the median, and up to 1.0.", "An atomic sphere holds only a third to three quarters of a 4d or 5d ion's spin.", "The remaining notes are on the crystal's structure and ground state.", "The magnetic orders were compared without spin–orbit coupling, which is strong on Rh, and can change which is lowest.", "r²SCAN can choose the wrong magnetic order, or give one to a crystal that really has none."], "structure": {"cell": {"a": 9.399, "b": 7.408, "c": 7.462, "beta": 112.45}, "sites": [["Tl", "4e", 0, 0.4831, 0.25], ["Rh", "4a", 0, 0, 0], ["F", "4e", 0, 0.0926, 0.25], ["F", "8f", 0.0807, 0.2302, 0.9777], ["F", "8f", 0.2009, 0.0936, 0.6262]], "relaxed_in": "r²SCAN", "starting_structure": "a calculated one from the Alexandria database"}, "values": {"band_gap_eV": 1.74, "gap_type": "direct", "least_direct_gap_eV": 1.74, "band_gap_with_spin_orbit_eV": null, "sizes_of_the_largest_moments_within_atomic_spheres_μB": {"Rh": 0.58}}, "ground_state": {"method": "r²SCAN", "program": "dft", "energy_above_hull_meV_per_atom": 95, "band_gap_eV": 0.75, "band_gap_with_spin_orbit_eV": 0.7, "magnetic_order": "antiferromagnetic"}, "notes_on_the_results": {"notes": ["HSE06 with spin–orbit coupling isn't set up here for magnets. The change that the coupling makes in r²SCAN would leave a gap of 1.70 eV, but what it does to this partly filled shell there needn't hold in HSE06."]}, "run_times": {"this_property": ["HSE06 single point with band energies (28 atoms, 20 k-points, bands at 6 k-points, spin-polarised): 1.8 min on 16 vCPUs (Intel Xeon)."]}}